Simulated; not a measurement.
{"formula": "GaAl3As4", "space_group": "P-43m", "property": "band gap", "method": {"name": "HSE06, without phonons or spin–orbit coupling, but for the values that name the coupling", "program": "dft", "known_error": "In our tests on 150 semiconductors to which it gave 1 to 4 eV, HSE06 missed the measured gap by 0.3 eV on average, and was up to about 1 eV too narrow in ionic ones."}, "notes": ["The change that spin–orbit coupling makes to the gap is from HSE06 made self-consistent with it.", "In our tests on 16 gaps under 4 eV, HSE06 with the coupling was 0.2 eV narrower than measured on average, and it can be 1 eV narrower in an ionic crystal."], "structure": {"cell": {"a": 5.677}, "sites": [["Ga", "1a", 0, 0, 0], ["Al", "3c", 0, 0.5, 0.5], ["As", "4e", 0.2504, 0.2504, 0.2504]], "relaxed_in": "r²SCAN", "starting_structure": "an ordered model of a disordered alloy, made by putting other elements into a structure from the Materials Project or the Crystallography Open Database and relaxing it with the learned potential PET-OMat"}, "values": {"band_gap_eV": 1.9, "gap_type": "indirect", "valence_top_at": "Γ", "conduction_bottom_at": "R", "least_direct_gap_eV": 2.08, "least_direct_gap_at": "Γ", "band_gap_with_spin_orbit_eV": 1.79, "least_direct_gap_with_spin_orbit_eV": 1.97}, "measured": ["Measured on Ga0.25Al0.75As (alloy, F-43m): band gap 2.0 eV (300 K, indirect, Schottky barrier photoresponse).", "Measured on Ga0.25Al0.75As (alloy, F-43m): smallest direct gap 2.42 eV (300 K, Schottky barrier photoresponse)."], "ground_state": {"method": "r²SCAN", "program": "dft", "energy_above_hull_meV_per_atom": 3, "band_gap_eV": 1.52, "magnetic_order": "none"}, "run_times": {"this_property": ["HSE06 single point with band energies (8 atoms, 54 k-points, bands at 1 k-point): 14 s on 16 vCPUs (AMD EPYC).", "r²SCAN+SOC single point with band energies (8 atoms, 32 k-points, with a search for the band edges over many further k-points): 8 s on 16 vCPUs (AMD EPYC).", "HSE06+SOC single point (8 atoms, 54 k-points): 59 s on 16 vCPUs (AMD EPYC).", "Together these used 22 vCPU-minutes."]}}